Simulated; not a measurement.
{"formula": "ErBi2O4I", "space_group": "P4/mmm", "property": "electronic permittivity and Born charges", "method": {"name": "HSE06 perturbation theory, with the ions held, on the structure from r²SCAN", "program": "our DFT code", "known_error": "In our tests of HSE06 on 19 crystals without moments, the electronic permittivity was typically 2% from the measured one, and at worst 35% too low, but no tested crystal had 4f in the core."}, "notes": ["The indices and the reflectance, at normal incidence, hold well below the gap and above the vibrations, and the polarisability is by Clausius and Mossotti's relation. A single permittivity is a mean over directions, and the single index and the reflectance follow from the mean electronic permittivity. The principal indices are listed lowest first, and the birefringence is their spread.", "Tensors have x along a and y in the plane of a and b, and a Born tensor is that of the atom at its site's listed position, with a row for each direction of the field.", "The structure's stability wasn't tested in HSE06.", "The values leave out spin–orbit coupling.", "The remaining notes are on the crystal's structure and ground state.", "Er is calculated as trivalent, with its 4f electrons held in the core, so their moment and levels are left out. Its PAW file is pslibrary's, regenerated with an added f projector that was set by agreement with VASP.", "The gap in r²SCAN is typically 20 to 30% too narrow, by our tests.", "With spin–orbit coupling a gap in r²SCAN is usually too narrow, so it needn't be nearer the real one than the gap without.", "The ground state's values with spin–orbit coupling are our DFT code's without it, plus the changes that VASP finds in r²SCAN, since our DFT code can't add it with our PAW files that hold 4f electrons in the core."], "caution": "The crystal's structure or ground state is in some doubt; see the notes after the results.", "values": {"electronic_permittivity": 5.67, "refractive_index": 2.38, "principal_refractive_indices": [2.265, 2.437, 2.437], "birefringence": 0.172, "reflectance_below_the_gap": 0.167, "electronic_polarisability_Å3_per_formula_unit": 21.2, "electronic_permittivity_tensor": [[5.94, 0, 0], [0, 5.94, 0], [0, 0, 5.13]], "born_charges_e": [{"site": "Er", "mean": 4.31, "tensor": [[3.67, 0, 0], [0, 3.67, 0], [0, 0, 5.61]]}, {"site": "Bi", "mean": 4.47, "tensor": [[5.19, 0, 0], [0, 5.19, 0], [0, 0, 3.04]]}, {"site": "O", "mean": -2.87, "tensor": [[-3.98, 0, 0], [0, -2.17, 0], [0, 0, -2.46]]}, {"site": "I", "mean": -1.77, "tensor": [[-1.72, 0, 0], [0, -1.72, 0], [0, 0, -1.86]]}]}, "structure": {"cell": {"a": 3.889, "c": 9.667}, "sites": [["Er", "1a", 0, 0, 0], ["Bi", "2h", 0.5, 0.5, 0.2532], ["O", "4i", 0, 0.5, 0.1394], ["I", "1b", 0, 0, 0.5]], "relaxed_in": "r²SCAN", "starting_structure": "a measured one from the Crystallography Open Database"}, "ground_state": {"method": "r²SCAN", "program": "our DFT code", "energy_above_hull_meV_per_atom": 0, "magnetic_order_without_4f_moments": "none"}, "notes_on_the_results": {"notes": ["The remaining notes are on the crystal's structure and ground state.", "The ground state's band edges weren't searched for again with spin–orbit coupling, so its gap with that may be too wide."]}, "run_times": {"this_property": ["Our DFT code, HSE06 single point (8 atoms, 32 k-points): 25 s on 16 vCPUs (AMD EPYC).", "Our DFT code, HSE06 DFPT permittivity and Born charges with their ground state (8 atoms, 32 k-points, 400-point k-mesh for the field's response in a reduced basis, 576-point k-mesh for the sum of the electric susceptibility, 18-point k-mesh for the exact exchange in that response): 6.7 min on 32 vCPUs (AMD EPYC).", "Together these used 3.7 vCPU-hours."]}}